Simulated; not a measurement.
{"molecule": "YCl2I", "what": "How dichloroiodoyttrium ionises, takes up an electron and breaks into ions, in the gas", "formula": "Cl2IY", "about": "Each species is calculated as one molecule in vacuum, in its lowest form found. Molecules are chosen to fill series, and some have never been made.", "series": ["The ions of MCl2I, in the gas", "The ions of YCl2X, in the gas", "The ions of YCl₃₋ₙIₙ, in the gas", "Ions by the loss of Cl from MCl2I, in the gas", "Ions by the loss of Cl from YCl2X, in the gas", "Ions by the loss of I from MCl2I, in the gas", "Ions by the loss of X from YCl2X, in the gas"], "method": {"program": "PySCF 2.15.1, with density fitting. Our own code converges most of its orbitals, by direct minimisation, moves the atoms, and does some of its sums in a faster order.", "structures": "Relaxed in ωB97X-D3(BJ) and def2-TZVP (def2-SVP on C and H past 12 atoms), with core potentials beyond Kr, and with diffuse s and p functions for an anion. Differences of its forces gave the harmonic vibrations. Hirshfeld's charges and spins rest on spherical, spin-restricted Hartree–Fock atoms in their ground configurations, with fractional fillings.", "search": "A neutral's shapes, conformers and spins were searched with the learned potential OrbMol-v2, and then with DFT. Each ion was relaxed in its likely spins, first in def2-SVP, from the neutral's structure, from forms that the potential proposed and, with up to 8 atoms, from stretched and bent ones. It's the lowest form that any start reached, even if its bonds changed. Other isomers weren't searched for, and may lie lower.", "energies": "Differences of single points on those structures, with all electrons and scalar relativity (X2C), in x2c-TZVPPall with diffuse s, p and d functions (on H, x2c-TZVPall with a diffuse s). Each electronic state is the lowest found in ωB97X-D3(BJ), and the other methods start from it. Open shells are unrestricted, and so is a singlet where that was found to lower it. The main method is ωB97M-V, whose VV10 term is added after convergence, and B2GP-PLYP is a double hybrid. Each species has the spin that is lowest in ωB97M-V, unless all three other functionals put another lower. PBE0, and r²SCAN more so, tend to spread a hole or an extra electron too widely, which makes such ions too stable. An anion counts only if it holds its electron, in ωB97M-V and at its own structure, since the energy of one that doesn't depends on the basis.", "CCSD(T)": "On BHandHLYP's determinant of the same state, in x2c-QZVPPall with diffuse s to f functions (on H, x2c-TZVPPall with diffuse s and p). The empty orbitals are cut to the natural ones with fillings over about 10⁻⁴, and MP2 adds the rest. The valence is correlated, with the outer core of groups 1 to 12 and the filled d shell of groups 13 and 14. It isn't extrapolated to a complete basis.", "shared_terms": "Every method's value includes the same spin–orbit shift, from two-component X2C with Boettger's screening, in a split-valence basis, with 30% exact and 70% non-collinear Slater exchange, whose spin part is scaled where a transition metal's spin would otherwise change. In tests that scaling itself lowered a state by up to 0.14 eV (2% of an ionisation energy), and which states had it isn't recorded. The shift can also miss much of a degenerate level's lowering, which matters most in small radicals of heavy metals. Adiabatic values and thresholds are for 0 K, with the same unscaled zero-point energies. Vertical ones have none. An affinity is positive where the anion lies below the neutral.", "neutrals_whose_search_was_refined_in_PBE0-D3(BJ)_in_dft": ["YCl2I", "YCl2"]}, "checks_against_measurements": ["On 24 measured vertical ionisation energies of transition metals' compounds (d⁰ and d¹⁰ halides and oxides, metallocenes and two carbonyls), ωB97M-V is off by a mean of 0.22 eV (2.3%), which passes the limit of 5% that was set beforehand, as do its trends. It had no case like this one, so this counts as unchecked.", "On 23 measured adiabatic ionisation energies of transition metals' compounds (small oxides, carbonyls, Cp compounds and three monofluorides), ωB97M-V is off by a mean of 0.22 eV (2.9%), which passes the limit of 5% that was set beforehand, as do its trends. It had no case like this one, so this counts as unchecked.", "On 36 measured adiabatic electron affinities of transition metals' compounds (mostly oxides and carbonyls, with only two halides), ωB97M-V is off by a mean of 0.20 eV (9.8%), which passes the limit of 12% that was set beforehand, as do its trends. It had no case like this one, so this counts as unchecked.", "On 14 measured vertical detachment energies (two thirds of them of metal halides' closed-shell anions), ωB97M-V is off by a mean of 0.13 eV (2.7%), but that is too few to judge. It gave no value for 1 more. Its mean signed error is -2.0%, and its largest is 0.22 eV. Its differences between related molecules are 17% off, and 5 of the 5 that are clearly not zero have the right sign. The other methods' mean errors are PBE0-D3(BJ) 11.1% on 14, r²SCAN-D4 15.0% on 14, B2GP-PLYP-D3(BJ) 5.4% on 14, CCSD(T) 1.2% on 14.", "On 16 measured thresholds of dissociative ionisation (of halomethanes, three hydrides and three carbonyls), ωB97M-V is off by a mean of 0.25 eV (2.1%), which passes the limit of 3% that was set beforehand, as do its trends. It had no case like this one, so this counts as unchecked.", "Vertical affinities and the other thresholds have no check of their own."], "check_of_the_search": "120 of these molecules, of up to 25 atoms, were drawn at random and calculated again from other starts, with twice the search. Of 63 main-group ones, 59 kept their ionisation energies and adiabatic affinity within 0.05 eV (about 0.5% of an ionisation energy), and in 1 a value changed by over 0.2 eV or only one search found the ion. Of 57 with a transition metal, 54 kept their ionisation energies and adiabatic affinity within 0.05 eV (about 0.5% of an ionisation energy), and in none a value changed by over 0.2 eV or only one search found the ion.", "check_in_a_second_code": "Psi4 1.11 repeated ωB97M-V's single points for 56 small molecules drawn at random, from its own first guess and with no search for the electronic state. Of 99 adiabatic ionisation energies and affinities, 88 agree within 0.02 eV (about 0.2% of an ionisation energy, or 1% of an affinity), and 9 differ by over 0.1 eV. In 8 of those Psi4's total energies are the higher, as they would be if it stopped in a higher state. The median difference is 0.3 meV. ", "doubts": ["ωB97X-D3(BJ)'s bonds from iodine to heavy atoms are often 1 to 2% shorter than PBE0-D3(BJ)'s, and probably too short and stiff. We estimate that this lowers every method's vertical affinity and detachment energy by about 0.05 eV for each iodine, and by up to 0.3 eV (10 to 17%) in SnI4.", "Some of these results are doubtful; see the notes after them."], "ionisation": {"vertical_ionisation_energy": {"eV": {"ωB97M-V": 9.87, "PBE0-D3(BJ)": 9.82, "r²SCAN-D4": 9.67, "B2GP-PLYP-D3(BJ)": 9.89, "CCSD(T)": 9.94}, "agreement": "They agree on its sign, and span 0.27 eV (3% of ωB97M-V's).", "of_which_eV": {"spin–orbit": -0.22}}, "adiabatic_ionisation_energy": {"eV": {"ωB97M-V": 9.47, "PBE0-D3(BJ)": 9.38, "r²SCAN-D4": 9.33, "B2GP-PLYP-D3(BJ)": 9.49, "CCSD(T)": 9.58}, "agreement": "They agree on its sign, and span 0.25 eV (3% of ωB97M-V's).", "of_which_eV": {"zero-point": 0.0, "spin–orbit": -0.1}}, "the_ion's_relaxation_from_the_neutral's_structure_in_ωB97M-V_eV": -0.53, "the_orbital_that_is_emptied_in_ωB97M-V": {"percent_on": {"I 5p": 91, "Y 4d": 4}, "rms_radius_Å": 1.7, "without_that_electron_it_is_a": "doublet"}}, "attachment": {"vertical_electron_affinity": {"eV": {"ωB97M-V": 1.43, "PBE0-D3(BJ)": 1.53, "r²SCAN-D4": 1.58, "B2GP-PLYP-D3(BJ)": 1.47, "CCSD(T)": 1.48}, "agreement": "They agree on its sign, and span 0.15 eV (10% of ωB97M-V's).", "of_which_eV": {"spin–orbit": 0.0}}, "adiabatic_electron_affinity": {"eV": {"ωB97M-V": 1.58, "PBE0-D3(BJ)": 1.65, "r²SCAN-D4": 1.71, "B2GP-PLYP-D3(BJ)": 1.62, "CCSD(T)": 1.66}, "agreement": "They agree on its sign, and span 0.13 eV (8% of ωB97M-V's).", "of_which_eV": {"zero-point": 0.01, "spin–orbit": 0.0}}, "anion's_vertical_detachment_energy": {"eV": {"ωB97M-V": 1.68, "PBE0-D3(BJ)": 1.77, "r²SCAN-D4": 1.78, "B2GP-PLYP-D3(BJ)": 1.72, "CCSD(T)": 1.74}, "agreement": "They agree on its sign, and span 0.10 eV (6% of ωB97M-V's).", "of_which_eV": {"spin–orbit": -0.01}}, "the_ion's_relaxation_from_the_neutral's_structure_in_ωB97M-V_eV": -0.15, "the_extra_electron's_orbital_in_the_relaxed_anion_in_ωB97M-V": {"percent_on": {"Y 4d": 41, "Y 5s": 40, "beyond the free atoms' filled and partly filled shells": 18}, "rms_radius_Å": 2.1, "without_that_electron_it_is_a": "singlet"}}, "breaking": {"a_threshold_is": "The least energy that an electron has to bring, for two parts at rest in their lowest forms. An ion can appear later than that, since no barrier or rate of breaking is calculated, and attachment happens only at the molecule's resonances, which aren't calculated either. A negative threshold means that the step gives out energy. To break a bond into neutrals or an ion pair, an electron usually has to excite the molecule first, which can take several eV more than the energy given. Only the breaks that are listed were calculated, and another, such as one within a ligand or the loss of H2 or HX, may need less.", "breaks": [{"parts": [{"species": "YClI", "name": "chloroiodoyttrium", "spins": {"YClI": "doublet", "YClI⁺": "singlet", "YClI⁻": "singlet"}, "in_ωB97M-V_eV": {"adiabatic ionisation energy": 6.52, "adiabatic electron affinity": 1.72}}, {"species": "Cl", "name": "chlorine atom", "spins": {"Cl": "doublet", "Cl⁺": "triplet", "Cl⁻": "singlet"}, "in_ωB97M-V_eV": {"adiabatic ionisation energy": 12.99, "adiabatic electron affinity": 3.59}}], "thresholds": [{"bond dissociation energy at 0 K": "YCl2I → YClI + Cl", "eV": {"ωB97M-V": 5.37, "PBE0-D3(BJ)": 5.26, "r²SCAN-D4": 5.35, "B2GP-PLYP-D3(BJ)": 5.21, "CCSD(T)": 5.32}, "agreement": "They agree on its sign, and span 0.16 eV (3% of ωB97M-V's).", "of_which_eV": {"zero-point": -0.03, "spin–orbit": -0.04}}, {"dissociative ionisation": "e⁻ + YCl2I → YClI⁺ + Cl + 2 e⁻", "eV": {"ωB97M-V": 11.88, "PBE0-D3(BJ)": 11.75, "r²SCAN-D4": 11.8, "B2GP-PLYP-D3(BJ)": 11.75, "CCSD(T)": 11.89}, "agreement": "They agree on its sign, and span 0.14 eV (1% of ωB97M-V's).", "of_which_eV": {"zero-point": -0.02, "spin–orbit": -0.05}, "dissociation_energy_of_YCl2I⁺_into_these_in_ωB97M-V_eV": 2.41}, {"dissociative ionisation": "e⁻ + YCl2I → YClI + Cl⁺ + 2 e⁻", "eV": {"ωB97M-V": 18.35, "PBE0-D3(BJ)": 18.23, "r²SCAN-D4": 18.38, "B2GP-PLYP-D3(BJ)": 18.1, "CCSD(T)": 18.23}, "agreement": "They agree on its sign, and span 0.28 eV (2% of ωB97M-V's).", "of_which_eV": {"zero-point": -0.03, "spin–orbit": -0.01}, "dissociation_energy_of_YCl2I⁺_into_these_in_ωB97M-V_eV": 8.88}, {"dissociative attachment": "e⁻ + YCl2I → YClI⁻ + Cl", "eV": {"ωB97M-V": 3.64, "PBE0-D3(BJ)": 3.78, "r²SCAN-D4": 4.05, "B2GP-PLYP-D3(BJ)": 3.59, "CCSD(T)": 3.57}, "agreement": "They agree on its sign, and span 0.48 eV (13% of ωB97M-V's).", "of_which_eV": {"zero-point": -0.04, "spin–orbit": -0.04}, "dissociation_energy_of_YCl2I⁻_into_these_in_ωB97M-V_eV": 5.23}, {"dissociative attachment": "e⁻ + YCl2I → YClI + Cl⁻", "eV": {"ωB97M-V": 1.78, "PBE0-D3(BJ)": 1.74, "r²SCAN-D4": 1.78, "B2GP-PLYP-D3(BJ)": 1.71, "CCSD(T)": 1.8}, "agreement": "They agree on its sign, and span 0.09 eV (5% of ωB97M-V's).", "of_which_eV": {"zero-point": -0.03, "spin–orbit": 0.0}, "dissociation_energy_of_YCl2I⁻_into_these_in_ωB97M-V_eV": 3.36}, {"ion pair": "e⁻ + YCl2I → YClI⁺ + Cl⁻ + e⁻", "eV": {"ωB97M-V": 8.3, "PBE0-D3(BJ)": 8.23, "r²SCAN-D4": 8.23, "B2GP-PLYP-D3(BJ)": 8.24, "CCSD(T)": 8.37}, "agreement": "They agree on its sign, and span 0.14 eV (2% of ωB97M-V's).", "of_which_eV": {"zero-point": -0.02, "spin–orbit": -0.01}}]}, {"parts": [{"species": "YCl2", "name": "yttrium dichloride", "spins": {"YCl2": "doublet", "YCl2⁺": "singlet", "YCl2⁻": "singlet"}, "in_ωB97M-V_eV": {"adiabatic ionisation energy": 6.56, "adiabatic electron affinity": 1.59}}, {"species": "I", "name": "iodine atom", "spins": {"I": "doublet", "I⁺": "triplet", "I⁻": "singlet"}, "in_ωB97M-V_eV": {"adiabatic ionisation energy": 10.32, "adiabatic electron affinity": 2.92}}], "thresholds": [{"bond dissociation energy at 0 K": "YCl2I → YCl2 + I", "eV": {"ωB97M-V": 3.81, "PBE0-D3(BJ)": 3.84, "r²SCAN-D4": 3.88, "B2GP-PLYP-D3(BJ)": 3.87, "CCSD(T)": 3.82}, "agreement": "They agree on its sign, and span 0.07 eV (2% of ωB97M-V's).", "of_which_eV": {"zero-point": -0.02, "spin–orbit": -0.29}}, {"dissociative ionisation": "e⁻ + YCl2I → YCl2⁺ + I + 2 e⁻", "eV": {"ωB97M-V": 10.37, "PBE0-D3(BJ)": 10.41, "r²SCAN-D4": 10.4, "B2GP-PLYP-D3(BJ)": 10.5, "CCSD(T)": 10.46}, "agreement": "They agree on its sign, and span 0.13 eV (1% of ωB97M-V's).", "of_which_eV": {"zero-point": -0.01, "spin–orbit": -0.29}, "dissociation_energy_of_YCl2I⁺_into_these_in_ωB97M-V_eV": 0.9}, {"dissociative ionisation": "e⁻ + YCl2I → YCl2 + I⁺ + 2 e⁻", "eV": {"ωB97M-V": 14.13, "PBE0-D3(BJ)": 14.2, "r²SCAN-D4": 14.26, "B2GP-PLYP-D3(BJ)": 14.14, "CCSD(T)": 14.08}, "agreement": "They agree on its sign, and span 0.18 eV (1% of ωB97M-V's).", "of_which_eV": {"zero-point": -0.02, "spin–orbit": -0.5}, "dissociation_energy_of_YCl2I⁺_into_these_in_ωB97M-V_eV": 4.66}, {"dissociative attachment": "e⁻ + YCl2I → YCl2⁻ + I", "eV": {"ωB97M-V": 2.22, "PBE0-D3(BJ)": 2.48, "r²SCAN-D4": 2.69, "B2GP-PLYP-D3(BJ)": 2.35, "CCSD(T)": 2.18}, "agreement": "They agree on its sign, and span 0.51 eV (23% of ωB97M-V's).", "of_which_eV": {"zero-point": -0.03, "spin–orbit": -0.29}, "dissociation_energy_of_YCl2I⁻_into_these_in_ωB97M-V_eV": 3.81}, {"dissociative attachment": "e⁻ + YCl2I → YCl2 + I⁻", "eV": {"ωB97M-V": 0.89, "PBE0-D3(BJ)": 0.87, "r²SCAN-D4": 0.87, "B2GP-PLYP-D3(BJ)": 0.96, "CCSD(T)": 0.88}, "agreement": "They agree on its sign, and span 0.09 eV (10% of ωB97M-V's).", "of_which_eV": {"zero-point": -0.02, "spin–orbit": 0.02}, "dissociation_energy_of_YCl2I⁻_into_these_in_ωB97M-V_eV": 2.47}, {"ion pair": "e⁻ + YCl2I → YCl2⁺ + I⁻ + e⁻", "eV": {"ωB97M-V": 7.45, "PBE0-D3(BJ)": 7.44, "r²SCAN-D4": 7.39, "B2GP-PLYP-D3(BJ)": 7.59, "CCSD(T)": 7.52}, "agreement": "They agree on its sign, and span 0.20 eV (3% of ωB97M-V's).", "of_which_eV": {"zero-point": -0.01, "spin–orbit": 0.02}}]}], "notes": ["In ωB97M-V the lowest dissociative ionisation here is e⁻ + YCl2I → YCl2⁺ + I + 2 e⁻, at 10.37 eV. It's the lowest in the other methods too.", "In ωB97M-V the lowest dissociative attachment here is e⁻ + YCl2I → YCl2 + I⁻, at 0.89 eV. It's the lowest in the other methods too."]}, "structures": [{"species": "YCl2I", "spin": "singlet", "in_ωB97X-D3(BJ)": {"parts": [{"part": "Y", "count": 1, "Hirshfeld_charge_e": 0.8}, {"part": "Cl", "count": 2, "distances_Å": {"Y–Cl": 2.427}, "Hirshfeld_charge_e": -0.29}, {"part": "I", "count": 1, "distances_Å": {"Y–I": 2.767}, "Hirshfeld_charge_e": -0.23}], "angles_degrees": {"Cl–Y–Cl": [119], "Cl–Y–I": [120]}, "zero_point_energy_eV": 0.072, "harmonic_wavenumbers_cm⁻¹": "41 59 73 225 370 397", "atoms_Å": "Y 0.000 0.000 0.000; Cl 1.132 -1.415 -1.614; Cl -0.003 2.405 -0.315; I -1.298 -1.115 2.174"}}, {"species": "YCl2I⁺", "spin": "doublet", "⟨S²⟩_in_ωB97M-V": 0.76, "starts_relaxed": {"by the learned potential": 20, "by DFT": 9}, "in_ωB97X-D3(BJ)": {"parts": [{"part": "Y", "count": 1, "Hirshfeld_charge_e": 1.01, "Hirshfeld_spin": 0.01}, {"part": "Cl", "count": 1, "distances_Å": {"Y–Cl": 2.424}, "Hirshfeld_charge_e": -0.12, "Hirshfeld_spin": 0.21}, {"part": "Cl", "count": 1, "distances_Å": {"Y–Cl": 2.353}, "Hirshfeld_charge_e": -0.18, "Hirshfeld_spin": 0.0}, {"part": "I", "count": 1, "distances_Å": {"Y–I": 2.876}, "Hirshfeld_charge_e": 0.28, "Hirshfeld_spin": 0.78}], "angles_degrees": {"Cl–Y–Cl": [117], "Cl–Y–I": [70, 113]}, "zero_point_energy_eV": 0.075, "harmonic_wavenumbers_cm⁻¹": "44 72 109 187 374 430", "atoms_Å": "Y 0.000 0.000 0.000; Cl -1.995 -0.893 1.048; Cl 0.735 2.116 0.719; I 0.688 -2.113 1.826"}}, {"species": "YCl2I⁻", "spin": "doublet", "⟨S²⟩_in_ωB97M-V": 0.75, "starts_relaxed": {"by the learned potential": 20, "by DFT": 8}, "in_ωB97X-D3(BJ)": {"parts": [{"part": "Y", "count": 1, "Hirshfeld_charge_e": 0.17, "Hirshfeld_spin": 0.93}, {"part": "Cl", "count": 2, "distances_Å": {"Y–Cl": 2.501}, "Hirshfeld_charge_e": -0.39, "Hirshfeld_spin": 0.02}, {"part": "I", "count": 1, "distances_Å": {"Y–I": 2.86}, "Hirshfeld_charge_e": -0.39, "Hirshfeld_spin": 0.03}], "angles_degrees": {"Cl–Y–Cl": [116], "Cl–Y–I": [117]}, "zero_point_energy_eV": 0.061, "harmonic_wavenumbers_cm⁻¹": "42 54 69 186 311 330", "atoms_Å": "Y 0.000 0.000 0.000; Cl 1.565 -1.411 -1.347; Cl 0.444 2.461 -0.043; I -0.892 -1.097 2.486"}}], "notes_on_the_results": {"doubts": ["The spin–orbit shift, which is only rough for a transition metal's ions, is 0.50 eV for e⁻ + YCl2I → YCl2 + I⁺ + 2 e⁻."]}, "run_times": ["ωB97X-D3(BJ) relaxations of a neutral species, with its vibrations, and its single points in four functionals and with spin–orbit coupling, and its ions at that structure, its Hartree–Fock orbitals and its dipole in small fields, in PySCF (4 atoms): 216 s on 8 vCPUs (Intel Xeon).", "CCSD(T) in a quadruple-zeta basis, in PySCF, 12 runs (3 to 4 atoms): 45 to 951 s each on 8 vCPUs (AMD EPYC, Intel Xeon).", "search over the ions' shapes, conformers and spins, with the learned potential OrbMol-v2, 3 runs (3 to 4 atoms): 20 to 24 s each on 4 vCPUs (AMD EPYC, Intel Xeon).", "ωB97X-D3(BJ) relaxations of a cation, with its vibrations, and its single points in four functionals and with spin–orbit coupling, in PySCF (4 atoms): 586 s on 8 vCPUs (AMD EPYC).", "ωB97X-D3(BJ) relaxations of an anion, with its vibrations, and its single points in four functionals and with spin–orbit coupling, in PySCF (4 atoms): 332 s on 8 vCPUs (Intel Xeon).", "search over shapes, conformers and spins, with the learned potential OrbMol-v2 (3 atoms): 9 s on 4 vCPUs (AMD EPYC).", "ωB97X-D3(BJ) relaxations of a neutral species, with its vibrations, and its single points in four functionals and with spin–orbit coupling, and its ions at that structure, its Hartree–Fock orbitals and its dipole in small fields, in PySCF, 4 runs (1 to 3 atoms): 20 to 392 s each on 4 vCPUs (AMD EPYC).", "ωB97X-D3(BJ) relaxations of a cation, with its vibrations, and its single points in four functionals and with spin–orbit coupling, in PySCF, 4 runs (1 to 3 atoms): 14 to 275 s each on 4 vCPUs (AMD EPYC).", "ωB97X-D3(BJ) relaxations of an anion, with its vibrations, and its single points in four functionals and with spin–orbit coupling, in PySCF, 4 runs (1 to 3 atoms): 13 to 425 s each on 4 vCPUs (AMD EPYC).", "CCSD(T) in a quadruple-zeta basis, in PySCF, 6 runs (1 atoms): 6 to 45 s each on 4 vCPUs (AMD EPYC)."]}